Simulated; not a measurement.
{"material": "amorphous SiO₂/largely crystalline HfO₂ with an oxide layer of 75% W and 25% Yb", "family": "dipole layers between amorphous silica and largely crystalline hafnia", "design": {"dopant": "W", "codopant": "Yb", "share": 25}, "added_cations_1e14_per_cm2": {"W": 5.44, "Yb": 1.81}, "method": "Learned potentials made this structure. NEP89 quenched the two films, and PET-MAD relaxed them, and then, with every mass set to 25 u, melted the middle of the stack at 5000 K, held it at 3200 K for 4.5 ps, cooled it to 1400 K in 9 ps and then to 100 K, and relaxed it. r²SCAN in VASP at 420 eV (PAW, Γ point, dipole correction) then relaxed it for up to 12 steps, towards 0.12 eV/Å. Atoms tagged 0 stayed where the potentials put them, and those tagged 2 moved as one body. A threshold shift is the vacuum step of a blank, which is the same stack with a layer of HfO₂, less this stack's. The learned potential is poor for open 4f shells, so it melted Lu in place of Yb, and only the DFT relaxation tells the two apart. There Yb is trivalent, with its 4f electrons held in the core, so their levels are left out of the gap. Our DFT code has no PAW file of Eu, Gd or Yb with 4f in the core, so VASP calculated these cells. The undoped ones are our DFT code's.", "check_against_measurements": "This method missed its check: for six elements, differences between mean shifts were 0.32 V off, where 0.25 was allowed and predicting no change gives 0.44. That supports a large change's direction, and not its size. The other quantities are unchecked. No measured shift was compared for W. No measured shift was compared for Yb.", "limits": "There is no silicon channel, gate metal or fixed charge, and the layer was put at the interface by hand. The potentials have no explicit long-range electrostatics. PET-MAD's energies favour large dipoles more than r²SCAN's do, so it probably exaggerates differences between layers. The slab's free faces can set its gap. The melt's height is fixed by an assumed volume for each oxide, which the added thickness mostly repeats.", "note": "This is one small glass. Its step scatters from glass to glass by 0.6 to 1.2 V, depending on the layer, so only the mean of many is a prediction. A state's shares are of its weight inside VASP's PAW spheres, and another division would give other shares.", "zero_of_the_shifts": "The blank only adds HfO₂ to HfO₂, which should shift nothing, yet its vacuum step lies 0.26 ± 0.05 V from that of the stack with no layer, for an unknown cause. So the zero of these shifts is unsure by about that much, and those from the blank were mostly more negative than the measured ones. This layer's mean shift is negative from the blank and positive from the stack with no layer, so the calculation doesn't show which way it moves a threshold.", "threshold_shift_of_all_cells_V": {"mean": -0.183, "standard_error": 0.09, "cells": 126, "mean_from_the_stack_with_no_layer": 0.083}, "r2SCAN": {"vacuum_step_hafnia_less_silica_eV": -3.077, "slab_gap_eV": 2.433, "highest_filled_state_shares": {"O": 0.98, "Si": 0.0, "Hf": 0.0, "Yb": 0.02, "W": 0.0}, "lowest_empty_state_shares": {"O": 0.21, "Si": 0.0, "Hf": 0.07, "Yb": 0.0, "W": 0.71}, "threshold_shift_V": 1.078, "largest_force_left_eV_per_angstrom": 0.263, "dopants": {"W": {"effective_coordination_number": 4.42, "oxygen_bond_angstrom": 1.839, "share_of_its_oxygens_on_Si": 0.0, "share_of_its_oxygens_on_Hf": 0.7}, "Yb": {"effective_coordination_number": 4.22, "oxygen_bond_angstrom": 2.138, "share_of_its_oxygens_on_Si": 0.22, "share_of_its_oxygens_on_Hf": 0.33}}, "Si_O_Si_bridges": 47, "oxygens_on_one_Si": 2, "O_O_bonds": 0}, "HSE06_on_that_structure": {"slab_gap_eV": 3.716}, "structure_from_the_learned_potentials": {"cell_angstrom": [10.5, 10.5, 30.0], "elements": "O O O O Si O O Si O O O Si O O Si O O Si O O O O O O O O O O Si O Si O Si O O Si O Si O O O O Si O Si O O Si O O Si Si Si O O Si O O O O O Si Si O Si Si O Si Si Si O O O O O O O O O O O Hf Hf O Hf Hf O O O O O O O O O O O O O Hf O Hf O Hf O O O Hf O O O O Hf O O O O O Hf O Hf O Hf Hf Hf Hf Hf Hf Hf Hf O O O Hf Hf O O Hf O O O Hf O Hf O O O O O O O Yb O O O W O W W O O Yb O O O O W O O W O W O", "tags": "10111101010011110011001101001001100010001001010101010111000000010100100111211111222121211122212122222212121112221111221211211111212212222222111211111111111111111111111111111", "positions_angstrom": [[1.193, 1.813, 9.783], [8.316, 8.392, 5.23], [4.874, 3.799, 11.453], [1.202, 0.265, 11.919], [1.331, 1.772, 11.417], [8.664, 4.618, 11.946], [6.318, 6.711, 5.052], [4.348, 2.304, 11.352], [1.421, 1.264, 5.306], [6.443, 0.396, 9.954], [6.534, 1.057, 5.731], [5.37, 5.598, 5.744], [4.011, 9.64, 9.942], [4.259, 5.37, 9.542], [8.462, 8.806, 11.339], [0.072, 2.706, 11.883], [9.181, 1.003, 5.372], [1.27, 0.757, 8.603], [7.602, 10.01, 12.054], [8.027, 2.054, 11.406], [0.269, 9.429, 5.507], [5.67, 9.144, 5.539], [7.904, 7.342, 11.824], [3.109, 7.519, 8.69], [2.613, 5.385, 7.347], [6.677, 5.455, 10.486], [7.86, 4.992, 7.908], [8.038, 2.604, 7.089], [5.12, 5.306, 10.935], [3.978, 0.631, 5.507], [2.709, 4.539, 5.963], [9.145, 6.155, 9.864], [2.667, 8.747, 9.665], [3.137, 3.019, 6.26], [5.168, 0.045, 7.804], [8.206, 8.943, 8.131], [1.458, 9.714, 9.11], [0.126, 0.5, 5.889], [1.202, 4.577, 5.37], [2.591, 0.856, 7.676], [2.806, 2.274, 11.886], [9.595, 8.329, 7.552], [6.825, 8.054, 5.813], [4.839, 6.343, 12.125], [2.78, 1.459, 6.175], [4.285, 1.751, 9.808], [8.992, 4.563, 5.568], [8.096, 5.908, 11.096], [10.44, 6.802, 5.578], [5.504, 1.386, 12.125], [10.389, 5.257, 6.051], [1.067, 9.152, 12.1], [3.793, 6.082, 8.187], [10.005, 8.87, 11.748], [9.368, 3.589, 9.653], [6.911, 0.863, 11.436], [3.939, 5.173, 5.075], [8.042, 10.459, 7.565], [7.034, 8.044, 7.442], [0.086, 0.824, 7.502], [4.993, 6.322, 7.144], [9.786, 8.22, 5.937], [7.77, 4.099, 6.558], [8.262, 8.909, 9.728], [9.235, 4.966, 8.778], [4.938, 0.327, 9.356], [6.305, 4.276, 5.9], [5.329, 0.082, 6.181], [9.159, 3.219, 11.238], [7.97, 1.132, 6.454], [10.423, 5.112, 7.686], [2.045, 8.302, 11.094], [9.62, 0.169, 17.766], [9.709, 3.685, 21.295], [5.667, 7.079, 24.894], [9.994, 7.042, 21.357], [1.603, 5.704, 18.957], [2.679, 8.812, 19.977], [2.263, 2.29, 17.673], [4.448, 0.152, 21.334], [8.43, 1.828, 23.132], [1.71, 8.825, 24.52], [4.296, 0.076, 23.421], [1.589, 3.335, 20.338], [9.544, 3.578, 23.421], [3.227, 3.549, 19.029], [5.708, 5.322, 22.938], [4.348, 3.532, 21.331], [2.123, 7.618, 17.688], [4.794, 2.433, 19.092], [8.109, 7.074, 24.946], [2.857, 0.076, 24.945], [3.181, 5.326, 23.133], [3.927, 5.391, 19.602], [0.416, 7.078, 24.892], [4.731, 7.592, 18.702], [5.667, 3.575, 24.896], [0.46, 8.824, 22.935], [2.858, 3.575, 24.948], [1.709, 5.325, 24.52], [8.109, 0.075, 24.944], [6.962, 8.824, 24.522], [9.87, 10.404, 21.149], [1.71, 1.823, 24.52], [4.836, 7.163, 21.267], [0.458, 5.326, 22.934], [6.868, 3.47, 20.926], [6.924, 4.029, 15.725], [10.206, 8.451, 19.157], [3.18, 1.827, 23.132], [8.432, 8.825, 23.131], [8.429, 5.327, 23.13], [0.621, 5.299, 20.778], [1.145, 0.686, 19.389], [1.53, 10.369, 16.454], [7.216, 8.435, 19.518], [8.108, 3.577, 24.948], [5.708, 1.818, 22.938], [5.442, 9.054, 20.518], [0.457, 1.817, 22.936], [8.295, 4.022, 19.67], [6.963, 0.191, 20.675], [6.96, 1.824, 24.522], [0.044, 6.806, 17.88], [0.194, 1.892, 20.768], [0.75, 8.574, 20.888], [8.493, 9.973, 19.495], [5.493, 5.203, 20.871], [4.295, 3.577, 23.424], [5.608, 1.782, 20.786], [2.858, 7.075, 24.946], [5.708, 8.823, 22.938], [9.138, 2.056, 19.433], [9.546, 0.076, 23.419], [6.961, 5.325, 24.522], [3.18, 8.826, 23.131], [0.417, 3.578, 24.89], [4.296, 7.078, 23.421], [5.668, 0.077, 24.894], [0.417, 0.076, 24.892], [3.309, 6.484, 15.041], [6.738, 6.997, 17.889], [5.921, 4.448, 14.187], [9.546, 7.076, 23.419], [6.899, 5.599, 19.467], [9.741, 5.36, 19.267], [7.309, 0.546, 18.07], [8.598, 6.683, 17.282], [4.877, 10.152, 18.805], [6.105, 5.646, 16.578], [10.384, 7.78, 15.999], [1.986, 8.44, 15.481], [10.037, 6.527, 13.645], [2.388, 3.757, 14.618], [3.908, 9.228, 16.128], [0.973, 1.057, 17.585], [0.817, 5.433, 16.338], [3.007, 7.15, 19.243], [2.478, 5.004, 15.769], [7.705, 3.389, 17.804], [1.503, 8.804, 13.589], [5.414, 6.412, 14.088], [5.378, 1.047, 16.26], [10.27, 2.297, 16.851], [3.479, 4.459, 17.156], [8.648, 4.848, 15.295], [9.098, 6.635, 15.058], [1.989, 6.844, 21.006], [7.509, 7.266, 14.567], [5.229, 10.009, 17.025], [6.541, 8.751, 16.788], [8.465, 1.728, 17.302], [7.819, 1.982, 15.684]]}, "structure_after_r2SCAN": {"cell_angstrom": [10.5, 10.5, 30.0], "elements": "O O O O Si O O Si O O O Si O O Si O O Si O O O O O O O O O O Si O Si O Si O O Si O Si O O O O Si O Si O O Si O O Si Si Si O O Si O O O O O Si Si O Si Si O Si Si Si O O O O O O O O O O O Hf Hf O Hf Hf O O O O O O O O O O O O O Hf O Hf O Hf O O O Hf O O O O Hf O O O O O Hf O Hf O Hf Hf Hf Hf Hf Hf Hf Hf O O O Hf Hf O O Hf O O O Hf O Hf O O O O O O O Yb O O O W O W W O O Yb O O O O W O O W O W O", "tags": "10111101010011110011001101001001100010001001010101010111000000010100100111211111222121211122212122222212121112221111221211211111212212222222111211111111111111111111111111111", "positions_angstrom": [[1.182, 1.788, 9.81], [8.316, 8.392, 5.23], [4.913, 3.748, 11.422], [1.215, 0.265, 11.974], [1.318, 1.769, 11.44], [8.616, 4.598, 11.946], [6.318, 6.711, 5.052], [4.336, 2.269, 11.355], [1.421, 1.264, 5.306], [6.43, 0.385, 9.963], [6.534, 1.057, 5.731], [5.37, 5.598, 5.744], [4.02, 9.616, 9.963], [4.243, 5.346, 9.539], [8.442, 8.801, 11.331], [0.047, 2.692, 11.902], [9.181, 1.003, 5.372], [1.27, 0.757, 8.603], [7.598, 10.007, 12.064], [8.008, 2.043, 11.403], [0.269, 9.429, 5.507], [5.67, 9.144, 5.539], [7.929, 7.34, 11.855], [3.109, 7.506, 8.726], [2.613, 5.385, 7.347], [6.636, 5.513, 10.525], [7.86, 4.992, 7.908], [8.038, 2.604, 7.089], [5.087, 5.265, 10.922], [3.978, 0.631, 5.507], [2.709, 4.539, 5.963], [9.129, 6.147, 9.876], [2.665, 8.742, 9.685], [3.137, 3.019, 6.26], [5.168, 0.045, 7.804], [8.206, 8.943, 8.131], [1.466, 9.717, 9.131], [0.126, 0.5, 5.889], [1.202, 4.577, 5.37], [2.591, 0.856, 7.676], [2.797, 2.286, 11.9], [9.595, 8.329, 7.552], [6.825, 8.054, 5.813], [4.716, 6.232, 12.163], [2.78, 1.459, 6.175], [4.26, 1.719, 9.817], [8.992, 4.563, 5.568], [8.08, 5.911, 11.107], [10.44, 6.802, 5.578], [5.485, 1.347, 12.14], [10.389, 5.257, 6.051], [1.036, 9.154, 12.105], [3.793, 6.082, 8.187], [9.992, 8.882, 11.711], [9.363, 3.591, 9.661], [6.899, 0.851, 11.438], [3.939, 5.173, 5.075], [8.042, 10.459, 7.565], [7.034, 8.044, 7.442], [0.086, 0.824, 7.502], [4.993, 6.322, 7.144], [9.786, 8.22, 5.937], [7.77, 4.099, 6.558], [8.227, 8.897, 9.73], [9.235, 4.966, 8.778], [4.93, 0.306, 9.353], [6.305, 4.276, 5.9], [5.329, 0.082, 6.181], [9.139, 3.207, 11.235], [7.97, 1.132, 6.454], [10.423, 5.112, 7.686], [2.052, 8.314, 11.135], [9.229, -0.105, 17.887], [9.317, 3.469, 21.373], [5.297, 6.859, 24.955], [9.627, 6.822, 21.439], [1.25, 5.428, 19.045], [2.317, 8.578, 20.04], [1.794, 2.053, 17.793], [4.071, -0.077, 21.406], [8.06, 1.607, 23.193], [1.34, 8.604, 24.582], [3.926, -0.144, 23.482], [1.197, 3.111, 20.428], [9.174, 3.357, 23.482], [2.794, 3.338, 19.076], [5.338, 5.102, 22.999], [3.99, 3.313, 21.431], [1.796, 7.335, 17.746], [4.341, 2.208, 19.179], [7.739, 6.853, 25.008], [2.487, -0.145, 25.006], [2.811, 5.106, 23.194], [3.588, 5.128, 19.656], [0.046, 6.857, 24.954], [4.402, 7.352, 18.806], [5.297, 3.355, 24.957], [0.089, 8.603, 22.997], [2.488, 3.355, 25.01], [1.339, 5.105, 24.582], [7.738, -0.146, 25.006], [6.592, 8.604, 24.583], [9.459, 10.189, 21.233], [1.34, 1.603, 24.582], [4.443, 6.929, 21.336], [0.088, 5.106, 22.995], [6.48, 3.22, 20.946], [6.514, 3.826, 15.807], [9.88, 8.179, 19.233], [2.81, 1.606, 23.193], [8.062, 8.604, 23.193], [8.059, 5.106, 23.192], [0.231, 5.078, 20.851], [0.763, 0.415, 19.535], [1.241, 10.032, 16.638], [6.842, 8.22, 19.623], [7.738, 3.356, 25.009], [5.338, 1.597, 23.0], [5.043, 8.833, 20.554], [0.087, 1.596, 22.998], [7.926, 3.813, 19.738], [6.565, 0.0, 20.722], [6.59, 1.603, 24.584], [-0.301, 6.564, 17.952], [-0.186, 1.679, 20.842], [0.383, 8.346, 20.949], [8.084, 9.767, 19.596], [5.123, 4.97, 20.936], [3.925, 3.356, 23.486], [5.196, 1.566, 20.849], [2.488, 6.855, 25.007], [5.338, 8.603, 22.999], [8.83, 1.877, 19.463], [9.176, -0.144, 23.48], [6.59, 5.105, 24.584], [2.81, 8.605, 23.192], [0.047, 3.357, 24.951], [3.926, 6.857, 23.483], [5.298, -0.144, 24.955], [0.046, -0.145, 24.954], [2.862, 6.2, 15.025], [6.412, 6.759, 17.99], [5.457, 4.301, 14.336], [9.176, 6.856, 23.48], [6.561, 5.397, 19.589], [9.377, 5.14, 19.344], [6.924, 0.346, 18.166], [8.255, 6.434, 17.358], [4.505, 9.901, 18.857], [5.749, 5.406, 16.751], [10.048, 7.56, 16.115], [1.637, 8.166, 15.49], [9.768, 6.304, 13.789], [1.905, 3.421, 14.686], [3.604, 8.819, 16.166], [0.573, 0.736, 17.706], [0.422, 5.17, 16.433], [2.656, 6.904, 19.311], [2.064, 4.71, 15.798], [7.386, 3.211, 17.868], [1.343, 8.739, 13.624], [5.019, 6.28, 14.144], [4.985, 0.729, 16.251], [9.886, 1.932, 16.809], [3.075, 4.192, 17.205], [8.247, 4.611, 15.375], [8.746, 6.4, 15.159], [1.602, 6.616, 21.067], [7.166, 7.038, 14.613], [4.873, 9.707, 17.067], [6.252, 8.502, 16.891], [8.092, 1.512, 17.364], [7.36, 1.779, 15.776]]}, "run_times": ["melt and quench of 2 cells with the learned potential PET-MAD, 64 runs (173 atoms): 2,274 to 6,916 s each on 4 vCPUs (AMD EPYC, Intel Xeon).", "r²SCAN relaxation in VASP, 128 runs (173 atoms): 1,358 to 14,206 s each on 16 vCPUs (AMD EPYC, Intel Xeon).", "HSE06 single point in VASP, 4 runs (173 atoms): 2,264 to 3,886 s each on 16 vCPUs (AMD EPYC, Intel Xeon)."]}